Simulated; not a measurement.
{"formula": "TbMnO3", "space_group": "Pnma", "property": "the optical frequencies, with the atoms that move in each", "method": {"name": "lattice dynamics at Γ, starting from the crystal as relaxed in RPBE", "program": "our DFT code", "run_in": "RPBE", "as_run": ["Our DFT code calculated the vibrations at Γ by perturbation theory in RPBE, for the relaxed crystal, in its magnetic order and averaged over that order's domains."], "in_general": "The harmonic frequencies at the zone centre of the primitive cell are calculated in the ground state's own method and magnetic order, for a metal or an insulator. They leave out the longitudinal shift, anharmonicity and the rest of the zone, so they can't show that a crystal is stable. Against 15 or more crystals' measurements, r²SCAN's and HSE06's highest frequency was typically 2 or 3% off, more if soft. Our DFT code gives the force constants, or VASP the forces on displaced atoms, from which our own scripts take them. The scripts impose the crystal's symmetry and the acoustic sum rule, and find the modes.", "caveats": ["Our PAW files hold the 4f electrons of Tb in the core, as those of a trivalent ion, so its 4f moments and levels are left out unless a method treats that shell by name."]}, "notes": ["Our DFT code calculated the vibrations at Γ by perturbation theory in RPBE, for the relaxed crystal, in its magnetic order and averaged over that order's domains."], "values": {"lowest_optical_vibration_at_Γ_in_cm⁻¹": 58, "highest_vibration_at_Γ_without_the_longitudinal_shift_in_cm⁻¹": 602}, "structure": {"cell": {"a": 6.034, "b": 7.424, "c": 5.362}, "sites": [["Tb", "4c", 0.0887, 0.25, 0.4826], ["Mn", "4a", 0, 0, 0], ["O", "4c", 0.4632, 0.25, 0.6126], ["O", "8d", 0.1655, 0.5532, 0.7035]], "relaxed_in": "RPBE", "starting_structure": "a measured one from the Crystallography Open Database"}, "notes_on_the_results": {"notes": ["Optical vibrations at Γ in cm⁻¹, each with the element that has the largest share of its kinetic energy: 58 (71% Tb), 74 (72% Tb), 94 (60% Tb), 101 (97% Tb), 103 (98% Tb), 121 (97% Tb), 126 (96% Tb), 140 (36% Mn), 144 (56% Mn), 148 (94% Tb), 153 (47% Mn), 153 (99% Tb), 162 (81% Mn), 163 (63% Mn), 176 (38% Mn), 181 (60% Mn), 213 (51% O), 226 (60% Mn), 227 (50% O), 255 (99% O), 259 (46% Mn), 263 (96% O), 281 (54% O), 293 (99% O), 293 (93% O), 294 (99% O), 296 (62% O), 297 (91% O), 302 (50% O), 302 (97% O), 305 (99% O), 320 (97% O), 321 (52% Mn), 340 (98% O), 341 (68% O), 357 (100% O), 362 (88% O), 362 (75% Mn), 421 (100% O), 432 (100% O), 435 (100% O), 442 (88% O), 464 (100% O), 465 (89% O), 473 (72% O), 477 (100% O), 484 (67% O), 485 (74% O), 493 (98% O), 495 (100% O), 518 (87% O), 520 (71% O), 524 (91% O), 530 (79% O), 551 (100% O), 583 (100% O), 602 (99% O). In a polar crystal these are the transverse frequencies.", "Each element's frequency in cm⁻¹, if one of its atoms moved in every primitive cell, all in step, with the other atoms held, as a root mean square over sites and directions: Tb 134, Mn 283 and O 400. The root mean square of all the frequencies at Γ, with the three acoustic ones as zero, is 340 cm⁻¹."]}, "run_times": {"this_calculation": ["Our DFT code, RPBE DFPT Γ-point phonons with their ground state (40 atoms, 48 k-points, spin-polarised): 1.7 h on 16 vCPUs (AMD EPYC).", "Our DFT code, RPBE DFPT Γ-point phonons with their ground state, unfinished (40 atoms, 180 k-points, spin-polarised): 5.0 h on 32 vCPUs (Intel Xeon).", "Together these used 187 vCPU-hours."]}}